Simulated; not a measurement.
{"formula": "Na2Y(CO3)F3", "space_group": "Pbca", "property": "band gap", "method": {"name": "HSE06, without phonons or spin–orbit coupling, but for the values that name the coupling", "program": "dft"}, "values": {"band_gap_eV": 7.37, "gap_type": "direct", "valence_top_at": "Γ", "conduction_bottom_at": "Γ", "least_direct_gap_eV": 7.37, "band_gap_with_spin_orbit_eV": 7.37}, "structure": {"cell": {"a": 6.439, "b": 10.62, "c": 14.033}, "sites": [["Na", "8c", 0.0543, 0.0065, 0.1059], ["Na", "8c", 0.2352, 0.7213, 0.756], ["Y", "8c", 0.0035, 0.1842, 0.4856], ["C", "8c", 0.0041, 0.518, 0.1756], ["O", "8c", 0.0011, 0.0615, 0.7422], ["O", "8c", 0.0505, 0.1336, 0.3147], ["O", "8c", 0.0697, 0.0129, 0.5901], ["F", "8c", 0.1529, 0.6253, 0.479], ["F", "8c", 0.1954, 0.22, 0.102], ["F", "8c", 0.2073, 0.1599, 0.9203]], "relaxed_in": "r²SCAN", "starting_structure": "a calculated one from the Materials Project"}, "ground_state": {"method": "r²SCAN", "program": "dft", "energy_above_hull_meV_per_atom": 0, "band_gap_eV": 6.15, "magnetic_order": "none"}, "notes_on_the_results": {"notes": ["Spin–orbit coupling doesn't change the gap in r²SCAN on this structure, and so is taken not to change HSE06's."], "on_the_method": {"known_error": "In our tests on 19 crystals other than halides to which it gave over 6 eV, HSE06 missed the measured gap, mostly an edge of absorption, by 0.65 eV on average, and was usually too narrow."}}, "run_times": {"this_property": ["HSE06 single point with band energies (80 atoms, 8 k-points, bands at 4 k-points): 63 s on 32 vCPUs (Intel Xeon).", "r²SCAN+SOC single point with band energies (80 atoms, 12 k-points, with a search for the band edges over many further k-points): 56 s on 16 vCPUs (AMD EPYC).", "Together these used 49 vCPU-minutes.", "Of these, the runs added for a study of the band edges with spin–orbit coupling (methods run: r²SCAN+SOC) used 15 vCPU-minutes.", "A calculation may also rest on runs that weren't added for it."]}}